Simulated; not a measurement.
{"formula": "Tl3Pb4", "space_group": "I4/mmm", "property": "Bader charges", "method": {"name": "r²SCAN, with Bader's analysis of the density", "program": "our DFT code", "known_error": "In our tests on over 100 crystals, our DFT code's and VASP's mean charges of an element differed by 0.01 e in the median, and by about 0.3 e at most, in perchlorates, where our DFT code's match a calculation with all the electrons."}, "notes": ["A Bader charge is not an oxidation state: in a salt it's usually smaller, and in an alloy it also counts how the atoms share the space.", "Our own script averages the atoms' charges, and gives any maximum of the density on a bond between two like atoms of a non-metal or metalloid to those atoms.", "Electrons between the atoms, as in an electride, count as an atom's unless the density has a maximum there.", "The values leave out spin–orbit coupling."], "values": {"mean_charges_e": {"Tl": 0.01, "Pb": -0.01}, "mean_basin_volumes_Å3": {"Tl": 30.7, "Pb": 31.1}}, "structure": {"cell": {"a": 3.618, "c": 33.073}, "sites": [["Tl", "2a", 0, 0, 0], ["Tl", "4e", 0, 0, 0.2864], ["Pb", "4e", 0, 0, 0.1417], ["Pb", "4e", 0, 0, 0.4264]], "relaxed_in": "r²SCAN", "starting_structure": "a calculated one from the Alexandria database"}, "ground_state": {"method": "r²SCAN", "program": "our DFT code", "energy_above_hull_meV_per_atom": 6, "magnetic_order": "none"}, "run_times": {"this_property": ["Our DFT code, r²SCAN single point with Bader charges (7 atoms, 400 k-points): 11 s on 4 vCPUs (Intel Xeon)."]}}